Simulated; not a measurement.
{"formula": "Li(O2)4", "space_group": "R-3m", "property": "phonon spectrum", "method": {"name": "harmonic phonons by finite displacements in r²SCAN", "program": "The DFT code for the forces and phonopy 4.13 for the interpolation, with our own scripts for the force constants and sums", "known_error": "In our tests on crystals that r²SCAN makes magnetic metals, the highest optical frequency at Γ, without any longitudinal shift, was typically 4% from the measured one and at worst 19% (12 crystals), but it gave a stable ferromagnet (hcp Co) a large imaginary mode in two programs."}, "notes": ["The force constants are from frozen waves at 4 distinct wavevectors, on a superlattice that is at least 10 Å across. The softest waves were calculated again with more k-points.", "The electrons are smeared by 0.15 eV, which weakens any anomaly that comes from the Fermi surface.", "The sums over the modes are given whether or not the crystal survives to each temperature, and leave out anharmonicity, thermal expansion, the electrons' part and the spins' part.", "The forces are those of its calculated ferrimagnetic order at 0 K.", "The k-points can move a metal's low modes far: in our tests a denser mesh raised one by half in one metal, and made a large imaginary one real in another.", "The spectrum is that of this magnetic state, and weak moments that the real metal lacks could hide an instability.", "An instability that the Fermi surface causes between the calculated wavevectors could be missed, as could a weak one to a uniform strain.", "The Debye temperature is that of a Debye spectrum with the same mean frequency, and can lie far from the usual one, which rests on the sound waves.", "The dispersion's lines are in the reciprocal axes of the conventional cell, and run from Γ up to the wave that doubles the primitive cell. A point with * is interpolated, which is least sure for the lowest branches, and can make a real mode imaginary.", "Wavevectors q are in the reciprocal axes of the conventional cell.", "The remaining notes are on the crystal's structure and ground state.", "r²SCAN can give a metal moments that are too large, or that the real one lacks, and can choose the wrong order."], "caution": "Some of these results are doubtful; see the notes after them.", "structure": {"cell": {"a": 5.764, "c": 11.387}, "sites": [["Li", "3a", 0, 0, 0], ["O", "6c", 0, 0, 0.4472], ["O", "18h", 0.1661, 0.8339, 0.7789]], "relaxed_in": "r²SCAN", "starting_structure": "a calculated one from the Materials Project"}, "values": {"has_imaginary_modes": false, "highest_frequency_cm-1": 1580, "optical_frequencies_at_gamma_cm-1": [77, 85, 85, 117, 132, 132, 139, 147, 147, 177, 177, 182, 218, 218, 271, 271, 284, 303, 303, 367, 1283, 1283, 1478, 1580], "frequencies_at_zone_boundary_cm-1": {"q = (0, 0, 3/2)": [55, 55, 65, 87, 87, 116, 119, 141, 141, 173, 173, 174, 174, 183, 195, 195, 205, 221, 221, 282, 301, 301, 360, 1301, 1301, 1439, 1576], "q = (1/2, 0, 1/2)": [59, 67, 75, 78, 93, 106, 115, 115, 130, 131, 160, 178, 183, 185, 202, 213, 220, 235, 268, 281, 303, 310, 356, 1272, 1370, 1417, 1571], "q = (0, 1/2, 1)": [65, 71, 78, 93, 112, 113, 114, 118, 127, 132, 158, 179, 191, 197, 199, 199, 218, 222, 256, 275, 305, 305, 344, 1299, 1363, 1397, 1571]}, "dispersion_cm-1": {"(ζ, 0, 0)": {"ζ = 0": [0, 0, 0, 77, 85, 85, 117, 132, 132, 139, 147, 147, 177, 177, 182, 218, 218, 271, 271, 284, 303, 303, 367, 1283, 1283, 1478, 1580], "ζ = 3/4*": [58, 67, 71, 91, 97, 108, 116, 129, 129, 135, 159, 176, 183, 184, 194, 216, 217, 227, 245, 282, 302, 305, 355, 1287, 1331, 1433, 1574], "ζ = 3/2": [65, 71, 78, 93, 112, 113, 114, 118, 127, 132, 158, 179, 191, 197, 199, 199, 218, 222, 256, 275, 305, 305, 344, 1299, 1363, 1397, 1571]}, "(ζ, ζ, 0)": {"ζ = 0": [0, 0, 0, 77, 85, 85, 117, 132, 132, 139, 147, 147, 177, 177, 182, 218, 218, 271, 271, 284, 303, 303, 367, 1283, 1283, 1478, 1580], "ζ = 1/3*": [68, 71, 81, 89, 96, 99, 109, 114, 133, 142, 162, 168, 187, 188, 199, 216, 216, 240, 260, 277, 306, 307, 347, 1290, 1375, 1395, 1570], "ζ = 1/2": [65, 71, 78, 93, 112, 113, 114, 118, 127, 132, 158, 179, 191, 197, 199, 199, 218, 222, 256, 275, 305, 305, 344, 1299, 1363, 1397, 1571]}, "(0, 0, ζ)": {"ζ = 0": [0, 0, 0, 77, 85, 85, 117, 132, 132, 139, 147, 147, 177, 177, 182, 218, 218, 271, 271, 284, 303, 303, 367, 1283, 1283, 1478, 1580], "ζ = 3/4*": [42, 42, 72, 89, 89, 90, 129, 133, 133, 146, 146, 161, 179, 179, 183, 216, 216, 247, 247, 284, 302, 302, 364, 1292, 1292, 1459, 1577], "ζ = 3/2": [55, 55, 65, 87, 87, 116, 119, 141, 141, 173, 173, 174, 174, 183, 195, 195, 205, 221, 221, 282, 301, 301, 360, 1301, 1301, 1439, 1576]}}, "density_of_states": {"bin_width_cm-1": 100, "percent_of_modes": [19, 36, 19, 11, 0, 0, 0, 0, 0, 0, 0, 0, 4, 4, 3, 4]}, "mean_frequency_cm-1": 358, "mean_frequency_by_element_cm-1": {"Li": 278, "O": 368}, "debye_temperature_of_the_mean_frequency_K": 687, "widest_gap_cm-1": 905, "branch_groups": [{"branches": 20, "range_cm-1": [0, 284], "kinetic_energy_percent": {"O": 95}}, {"branches": 2, "range_cm-1": [301, 310], "kinetic_energy_percent": {"Li": 54, "O": 46}}, {"branches": 1, "range_cm-1": [344, 367], "kinetic_energy_percent": {"Li": 86, "O": 14}}, {"branches": 3, "range_cm-1": [1272, 1478], "kinetic_energy_percent": {"O": 100}}, {"branches": 1, "range_cm-1": [1570, 1580], "kinetic_energy_percent": {"O": 100}}], "zero_point_energy_meV_per_atom": 66.6, "vibrational_free_energy_meV_per_atom": {"50 K": 66, "100 K": 63, "200 K": 47, "298 K": 22, "600 K": -91, "1000 K": -296}, "vibrational_entropy_J_per_K_mol_atoms": {"50 K": 2.9, "100 K": 9.4, "200 K": 20.5, "298 K": 28.2, "600 K": 43.0, "1000 K": 54.8}, "isochoric_heat_capacity_J_per_K_mol_atoms": {"50 K": 6.0, "100 K": 13.0, "200 K": 18.3, "298 K": 20.0, "600 K": 22.4, "1000 K": 23.8}, "isochoric_specific_heat_at_298_K_J_per_g_K": 1.33, "mean_on_site_force_constant_N_per_m": {"Li": 35, "O": 337}, "rms_displacement_along_one_axis_at_298_K_Å": {"Li": 0.171, "O": 0.18}, "rms_displacement_along_one_axis_at_0_K_Å": {"Li": 0.102, "O": 0.084}, "rms_displacement_by_axis_at_298_K_Å": {"Li": {"c": 0.138, "perpendicular to c": 0.185}, "O": {"c": 0.145, "perpendicular to c": 0.195}}}, "ground_state": {"method": "r²SCAN", "program": "dft", "energy_above_hull_meV_per_atom": 56, "magnetic_order": "ferrimagnetic", "kind_of_order_is_decided_in_this_method": false}, "notes_on_the_results": {"notes": ["The zone's boundary is listed only where a wave doubles the cell. The softest mode there has 100% of its kinetic energy on O, and moves the atoms mostly perpendicular to c. O moves furthest.", "It's calculated as a metal, without LO–TO splitting, so if the real crystal has a gap, the top of each band of modes may be too low.", "The remaining notes are on the crystal's structure and ground state.", "The crystal's relaxation moved far from the starting structure.", "The crystal's relaxation began in space group C2 with 9 atoms in the primitive cell, and ended within 0.03 Å of the higher symmetry of space group R-3m.", "The magnetic order is undecided, since the lowest states are too close to rank with confidence.", "The crystal's O₂ or O₃ groups have unpaired electrons, which r²SCAN spreads into a band. The superoxides of K, Rb and Cs are really insulators (Kováčik et al., 2012, arXiv:1206.1423), and this crystal may well be one too."]}, "run_times": {"this_property": ["r²SCAN single point (9 atoms, 640 k-points, spin-polarised): 18 s on 4 vCPUs (AMD EPYC).", "r²SCAN single point, 53 runs (spin-polarised): from 14 s (9 atoms, 12×12×12 k-mesh) to 2.3 min (18 atoms, 864 k-points) on 16 vCPUs, summing to 46 min.", "phonopy, phonon spectrum and thermal properties from given force constants (9 atoms): 2 s on 4 vCPUs (AMD EPYC).", "phonopy, phonon density of states from given force constants (9 atoms): 2 s on 4 vCPUs (AMD EPYC).", "phonopy, phonon dispersion from given force constants (9 atoms): 2 s on 4 vCPUs (AMD EPYC).", "Together these used 12 vCPU-hours."]}}